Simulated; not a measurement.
{"formula": "C13H13NOS", "space_group": "Pc", "property": "relaxed structure and formation energy", "method": {"name": "r²SCAN+rVV10", "program": "dft", "known_error": "On molecular and organic crystals with hydrogen in our tests, none with a Hubbard U, it put 14 formation energies 0.1 eV per atom below their measured enthalpies, and made volumes 5% too small, on average. Its competing phases and elements may have used any of our builds. Put on one zero, their energies agreed within 0.13 meV per atom in nine of ten, but about one magnetic run in fifty ended in another state."}, "notes": ["The hull is built from a list of measured and predicted phases of these elements, in the same method. Most of those were relaxed by a learned potential and then loosely by DFT, which in a few left the potential's cell as it was.", "The formation energy leaves out zero-point energy, which matters with so much hydrogen, and in our tests those of compounds rich in N–H bonds lay 0.06 to 0.19 eV per atom below their measured enthalpies.", "The cohesive energy is relative to free atoms, and not to free molecules.", "An organic compound can lie far above the hull and still keep, since its bonds change only over high barriers.", "The groups are judged by their atoms' distances, and leave out bonds to metals.", "A label such as C1 counts that element's sites, in the structure's order.", "The formation energy is relative to graphite, H₂ molecules, O₂ molecules, N₂ molecules and orthorhombic S₈.", "Our list of phases has no other structure of this formula, so none was compared.", "In a crystal of molecules, the gap in r²SCAN+rVV10 was typically 35 to 45% narrower than by G₀W₀ in our tests."], "structure": {"cell": {"a": 13.699, "b": 5.107, "c": 8.086, "beta": 106.77}, "sites": [["C", "2a", 0, 0.0333, 0], ["C", "2a", 0.0103, 0.4164, 0.8349], ["C", "2a", 0.0579, 0.199, 0.9288], ["C", "2a", 0.1691, 0.1502, 0.9573], ["C", "2a", 0.3669, 0.2925, 0.1467], ["C", "2a", 0.4144, 0.4672, 0.0619], ["C", "2a", 0.423, 0.0833, 0.238], ["C", "2a", 0.516, 0.4359, 0.0685], ["C", "2a", 0.5247, 0.0518, 0.2455], ["C", "2a", 0.5723, 0.2286, 0.1619], ["C", "2a", 0.8511, 0.2987, 0.8846], ["C", "2a", 0.8972, 0.0805, 0.9784], ["C", "2a", 0.9077, 0.4655, 0.8116], ["H", "2a", 0.0354, 0.1373, 0.5723], ["H", "2a", 0.054, 0.4502, 0.2791], ["H", "2a", 0.1887, 0.0557, 0.4848], ["H", "2a", 0.1941, 0.213, 0.847], ["H", "2a", 0.3714, 0.3689, 0.4923], ["H", "2a", 0.3871, 0.0551, 0.8041], ["H", "2a", 0.552, 0.4249, 0.5028], ["H", "2a", 0.5676, 0.1124, 0.815], ["H", "2a", 0.6964, 0.2529, 0.0702], ["H", "2a", 0.7062, 0.0312, 0.2268], ["H", "2a", 0.7288, 0.5134, 0.8044], ["H", "2a", 0.8533, 0.0514, 0.5347], ["H", "2a", 0.8725, 0.3642, 0.2392], ["O", "2a", 0.7498, 0.3431, 0.866], ["N", "2a", 0.6773, 0.2082, 0.1798], ["S", "2a", 0.239, 0.3467, 0.145]], "relaxed_in": "r²SCAN+rVV10", "before_relaxation": {"source": "a measured one from the Crystallography Open Database", "space_group": "Pc", "cell": {"a": 13.742, "b": 5.172, "c": 8.305, "beta": 105.55}, "sites": [["C", "2a", 0, 0.0373, 0], ["C", "2a", 0.0138, 0.4113, 0.8388], ["C", "2a", 0.0607, 0.2005, 0.9327], ["C", "2a", 0.1719, 0.1521, 0.9624], ["C", "2a", 0.3671, 0.2912, 0.1472], ["C", "2a", 0.4142, 0.4614, 0.0625], ["C", "2a", 0.4238, 0.0897, 0.238], ["C", "2a", 0.5147, 0.4326, 0.0669], ["C", "2a", 0.5248, 0.0615, 0.2445], ["C", "2a", 0.5719, 0.2349, 0.1596], ["C", "2a", 0.8533, 0.2939, 0.8818], ["C", "2a", 0.898, 0.0819, 0.9761], ["C", "2a", 0.9114, 0.4584, 0.8109], ["H", "2a", 0.03, 0.1084, 0.564], ["H", "2a", 0.0532, 0.4741, 0.2927], ["H", "2a", 0.1868, 0.0343, 0.4825], ["H", "2a", 0.1942, 0.2055, 0.8634], ["H", "2a", 0.3765, 0.4002, 0.5006], ["H", "2a", 0.3927, 0.0292, 0.7959], ["H", "2a", 0.545, 0.4512, 0.5061], ["H", "2a", 0.5626, 0.0764, 0.8069], ["H", "2a", 0.6972, 0.249, 0.0785], ["H", "2a", 0.7022, 0.069, 0.2135], ["H", "2a", 0.7332, 0.466, 0.8135], ["H", "2a", 0.8587, 0.031, 0.5236], ["H", "2a", 0.8808, 0.399, 0.2442], ["O", "2a", 0.7516, 0.3328, 0.8601], ["N", "2a", 0.6766, 0.2179, 0.1756], ["S", "2a", 0.2384, 0.3418, 0.1463]]}}, "values": {"formation_energy_eV_per_atom": -0.104, "energy_above_hull_meV_per_atom": 157, "cohesive_energy_eV_per_atom": 4.98, "band_gap_eV": 3.33, "gap_is_direct": false, "least_direct_gap_eV": 3.46, "density_g_per_cm3": 1.42, "volume_Å3_per_atom": 9.34, "magnetic_order": "none", "covalent_groups_of_non_metals_per_formula_unit": {"C13H13NOS": 1}, "dimensions_of_bonding": 0, "is_polar": true, "nearest_neighbours_Å": {"H–O": 1.0, "H–N": 1.02, "C–H": 1.08, "C–O": 1.37, "C–C": 1.39, "C–S": 1.77}, "neighbours": {"C1, C2, C6, C7, C8, C9, C12 and C13": "1 H at 1.08 to 1.09 Å and 2 C at 1.39 to 1.40 Å (C–C–C 119 to 121°)", "C3": "3 C (1 at 1.39, 1 at 1.40 and 1 at 1.49 Å)", "C4": "2 H at 1.09 Å (109° apart), 1 C at 1.49 Å and 1 S at 1.84 Å (C–C–S 107°)", "C5": "2 C at 1.40 Å (119° apart) and 1 S at 1.77 Å", "C10": "2 C at 1.40 Å and 1 N at 1.41 Å", "C11": "1 O at 1.37 Å and 2 C at 1.39 Å", "H1, H2, H3, H4, H5, H6, H7, H8, H12 and H13": "1 C at 1.08 to 1.09 Å", "H9 and H10": "1 N at 1.02 Å, facing 1 O at 2.04 to 2.21 Å (N–H···O 168 to 174°)", "H11": "1 O at 1.00 Å, facing 1 N at 1.77 Å (O–H···N 173°)", "O": "1 H at 1.00 Å and 1 C at 1.37 Å", "N": "2 H at 1.02 Å (111° apart) and 1 C at 1.41 Å", "S": "2 C at 1.77 and 1.84 Å (102° apart)"}, "lowest_mixture_of_other_formulas": [{"formula": "C", "share_of_atoms": 0.388}, {"formula": "CH4", "space_group": "I-43m", "share_of_atoms": 0.302, "formation_energy_eV_per_atom": -0.258, "structure_is_from": "the Materials Project"}, {"formula": "(NH4)2S", "space_group": "Fm-3m", "share_of_atoms": 0.142, "formation_energy_eV_per_atom": -0.377, "structure_is_from": "OQMD"}, {"formula": "H2O", "space_group": "R-3", "share_of_atoms": 0.103, "formation_energy_eV_per_atom": -1.067, "structure_is_from": "the Materials Project"}, {"formula": "(NH4)2S5", "space_group": "P2_1/c", "share_of_atoms": 0.065, "formation_energy_eV_per_atom": -0.3, "structure_is_from": "the Materials Project"}], "energy_above_that_mixture_meV_per_atom": 157}, "measured": ["Measured at 120 K: a = 13.742 Å, b = 5.172 Å, c = 8.305 Å and β = 105.55° (Journal of the American Chemical Society, 2003; COD 4114394). The relaxed volume is 4.8% smaller. In the measured cell, the relaxed fractional coordinates put every atom but H within 0.08 Å of its measured place, and every H within 0.26 Å. A measured place of H is often rough, above all where it was found with X-rays, which hardly see H and put it too near the atom that it is bonded to."], "notes_on_the_results": {"notes": ["DFT reaches this structure both by itself and after a learned potential has taken the relaxation's first steps. No distortion of lower symmetry was looked for, except any that an order of spins or orbitals brings, so the crystal may be unstable against one.", "The strongest bonds, judged by their lengths, form separate C₁₃H₁₃ONS groups, and the shortest contact between those is H–N at 1.77 Å. Between atoms other than H it is O–N at 2.76 Å.", "No moments survive from a start with parallel spins.", "The band gap is indirect, from the zone-boundary point k = (0, 0.5, 0) to Γ. The least direct gap lies at Γ. Here k is in the reciprocal axes of the conventional cell."]}, "run_times": {"relaxation_and_ground_state": ["The learned potential PET-MAD, first guess at the structure, which DFT may not use (58 atoms): 48 s on 4 vCPUs (AMD EPYC).", "r²SCAN+rVV10 single point, 2 runs (58 atoms, 18 k-points, spin-polarised): 13 to 27 s each on 16 vCPUs.", "r²SCAN+rVV10 relaxation, 4 runs (58 atoms): from 20 s (12 k-points, 6 steps) to 54 s (80 k-points, 2 steps) on 16 vCPUs, summing to 2.2 min.", "r²SCAN+rVV10 single point with band energies, 2 runs (58 atoms, 18 k-points): 26 s (bands at 21 k-points) and 39 s (bands at 54 k-points) on 16 vCPUs (Intel Xeon).", "Together these used 66 vCPU-minutes."]}}